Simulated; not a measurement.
{"formula": "TaO(PO4)", "space_group": "Pnma", "property": "shifts of the vibrations at Γ with pressure", "method": {"name": "harmonic modes at Γ, from force constants by perturbation theory in r²SCAN, in cells with 2% less and more volume, with the shape and atoms relaxed", "program": "The DFT code, with our own scripts for the modes and their slopes", "known_error": "In our tests on 14 insulators without moments, half of 62 measured slopes, all under 10 cm⁻¹ per GPa, were met within 0.4, and nine in ten within 1.1."}, "notes": ["A Grüneisen parameter is −d ln ν/d ln V, and a slope is that times the frequency over the bulk modulus, both at zero pressure and 0 K.", "A line whose frequency is imaginary or zero is given no shift.", "In our tests, two codes' Grüneisen parameters differed by up to 0.15 for lines above 170 cm⁻¹, and mostly by up to 0.4 for those from 90 to 150, and none under 90 was compared. For a line near 90 cm⁻¹ that pressure softens fast, they were −5.9 and −4.4.", "Polar modes are taken at their transverse frequencies.", "A negative frequency is an imaginary one.", "Wavevectors q are in the reciprocal axes of the conventional cell.", "The values leave out spin–orbit coupling.", "The remaining notes are on the crystal's structure and ground state.", "In a wide-gap oxide of Ti, V, Nb, Ta, Mo or W, the gap in r²SCAN is typically 0 to 15% below the measured edge of absorption, by our tests."], "caution": "Some of these results are doubtful; see the notes after them.", "structure": {"cell": {"a": 11.329, "b": 5.366, "c": 6.721}, "sites": [["Ta", "4c", 0.0625, 0.25, 0.1684], ["P", "4c", 0.346, 0.25, 0.9724], ["O", "4a", 0, 0, 0], ["O", "4c", 0.215, 0.25, 0.0295], ["O", "4c", 0.4186, 0.25, 0.1647], ["O", "8d", 0.1278, 0.5155, 0.3533]], "relaxed_in": "r²SCAN", "starting_structure": "a calculated one from the Materials Project"}, "values": {"highest_mode_slope_cm-1_per_GPa": null, "highest_mode_gruneisen_parameter": null, "least_gruneisen_parameter_of_modes_from_50_cm-1": null, "modes": [{"frequency_cm-1": -47, "symmetry": "Au", "allowed_in": "neither Raman nor infrared", "gruneisen_parameter": null, "slope_cm-1_per_GPa": null, "kinetic_energy_and_motion": "O 93%; turns PO₄ groups"}, {"frequency_cm-1": -27, "symmetry": "B2u", "allowed_in": "infrared", "gruneisen_parameter": null, "slope_cm-1_per_GPa": null, "kinetic_energy_and_motion": "O 95%"}, {"frequency_cm-1": 58, "symmetry": "Au", "allowed_in": "neither Raman nor infrared", "gruneisen_parameter": null, "slope_cm-1_per_GPa": null, "kinetic_energy_and_motion": "Ta 68%, O 26%"}, {"frequency_cm-1": 62, "symmetry": "B2g", "allowed_in": "Raman", "gruneisen_parameter": null, "slope_cm-1_per_GPa": null, "kinetic_energy_and_motion": "O 76%, Ta 22%; turns PO₄ groups"}, {"frequency_cm-1": 73, "symmetry": "B1g", "allowed_in": "Raman", "gruneisen_parameter": null, "slope_cm-1_per_GPa": null, "kinetic_energy_and_motion": "O 100%; turns PO₄ groups"}, {"frequency_cm-1": 85, "symmetry": "B3u", "allowed_in": "infrared", "gruneisen_parameter": null, "slope_cm-1_per_GPa": null, "kinetic_energy_and_motion": "Ta 72%, O 21%"}, {"frequency_cm-1": 112, "symmetry": "B3g", "allowed_in": "Raman", "gruneisen_parameter": null, "slope_cm-1_per_GPa": null, "kinetic_energy_and_motion": "O 86%; turns PO₄ groups"}, {"frequency_cm-1": 115, "symmetry": "B1g", "allowed_in": "Raman", "gruneisen_parameter": null, "slope_cm-1_per_GPa": null, "kinetic_energy_and_motion": "O 81%; turns PO₄ groups"}, {"frequency_cm-1": 120, "symmetry": "Ag", "allowed_in": "Raman", "gruneisen_parameter": null, "slope_cm-1_per_GPa": null, "kinetic_energy_and_motion": "Ta 83%"}, {"frequency_cm-1": 142, "symmetry": "B3g", "allowed_in": "Raman", "gruneisen_parameter": null, "slope_cm-1_per_GPa": null, "kinetic_energy_and_motion": "O 93%; turns PO₄ groups"}, {"frequency_cm-1": 158, "symmetry": "Ag", "allowed_in": "Raman", "gruneisen_parameter": null, "slope_cm-1_per_GPa": null, "kinetic_energy_and_motion": "O 85%"}, {"frequency_cm-1": 161, "symmetry": "Au", "allowed_in": "neither Raman nor infrared", "gruneisen_parameter": null, "slope_cm-1_per_GPa": null, "kinetic_energy_and_motion": "O 74%, Ta 19%"}, {"frequency_cm-1": 172, "symmetry": "B1u", "allowed_in": "infrared", "gruneisen_parameter": null, "slope_cm-1_per_GPa": null, "kinetic_energy_and_motion": "Ta 74%, O 23%"}, {"frequency_cm-1": 176, "symmetry": "B2u", "allowed_in": "infrared", "gruneisen_parameter": null, "slope_cm-1_per_GPa": null, "kinetic_energy_and_motion": "O 100%"}, {"frequency_cm-1": 184, "symmetry": "B2g", "allowed_in": "Raman", "gruneisen_parameter": null, "slope_cm-1_per_GPa": null, "kinetic_energy_and_motion": "Ta 57%, O 28%, P 15%"}, {"frequency_cm-1": 185, "symmetry": "B2u", "allowed_in": "infrared", "gruneisen_parameter": null, "slope_cm-1_per_GPa": null, "kinetic_energy_and_motion": "O 61%, Ta 33%"}, {"frequency_cm-1": 191, "symmetry": "Au", "allowed_in": "neither Raman nor infrared", "gruneisen_parameter": null, "slope_cm-1_per_GPa": null, "kinetic_energy_and_motion": "O 100%; turns PO₄ groups"}, {"frequency_cm-1": 204, "symmetry": "Au", "allowed_in": "neither Raman nor infrared", "gruneisen_parameter": null, "slope_cm-1_per_GPa": null, "kinetic_energy_and_motion": "O 93%"}, {"frequency_cm-1": 207, "symmetry": "B2u", "allowed_in": "infrared", "gruneisen_parameter": null, "slope_cm-1_per_GPa": null, "kinetic_energy_and_motion": "O 97%"}, {"frequency_cm-1": 211, "symmetry": "B3g", "allowed_in": "Raman", "gruneisen_parameter": null, "slope_cm-1_per_GPa": null, "kinetic_energy_and_motion": "O 56%, Ta 38%"}, {"frequency_cm-1": 214, "symmetry": "B1u", "allowed_in": "infrared", "gruneisen_parameter": null, "slope_cm-1_per_GPa": null, "kinetic_energy_and_motion": "O 89%"}, {"frequency_cm-1": 223, "symmetry": "B3u", "allowed_in": "infrared", "gruneisen_parameter": null, "slope_cm-1_per_GPa": null, "kinetic_energy_and_motion": "O 96%; turns PO₄ groups"}, {"frequency_cm-1": 226, "symmetry": "Ag", "allowed_in": "Raman", "gruneisen_parameter": null, "slope_cm-1_per_GPa": null, "kinetic_energy_and_motion": "O 53%, Ta 41%"}, {"frequency_cm-1": 228, "symmetry": "B1u", "allowed_in": "infrared", "gruneisen_parameter": null, "slope_cm-1_per_GPa": null, "kinetic_energy_and_motion": "O 59%, Ta 35%"}, {"frequency_cm-1": 242, "symmetry": "B1g", "allowed_in": "Raman", "gruneisen_parameter": null, "slope_cm-1_per_GPa": null, "kinetic_energy_and_motion": "Ta 71%, O 27%"}, {"frequency_cm-1": 243, "symmetry": "B3u", "allowed_in": "infrared", "gruneisen_parameter": null, "slope_cm-1_per_GPa": null, "kinetic_energy_and_motion": "O 69%, Ta 23%"}, {"frequency_cm-1": 249, "symmetry": "B2g", "allowed_in": "Raman", "gruneisen_parameter": null, "slope_cm-1_per_GPa": null, "kinetic_energy_and_motion": "Ta 76%, O 19%"}, {"frequency_cm-1": 262, "symmetry": "B1g", "allowed_in": "Raman", "gruneisen_parameter": null, "slope_cm-1_per_GPa": null, "kinetic_energy_and_motion": "O 69%, Ta 18%"}, {"frequency_cm-1": 270, "symmetry": "Ag", "allowed_in": "Raman", "gruneisen_parameter": null, "slope_cm-1_per_GPa": null, "kinetic_energy_and_motion": "Ta 50%, O 45%"}, {"frequency_cm-1": 271, "symmetry": "B3u", "allowed_in": "infrared", "gruneisen_parameter": null, "slope_cm-1_per_GPa": null, "kinetic_energy_and_motion": "O 65%, Ta 31%"}, {"frequency_cm-1": 274, "symmetry": "B3g", "allowed_in": "Raman", "gruneisen_parameter": null, "slope_cm-1_per_GPa": null, "kinetic_energy_and_motion": "Ta 52%, O 46%"}, {"frequency_cm-1": 289, "symmetry": "B1u", "allowed_in": "infrared", "gruneisen_parameter": null, "slope_cm-1_per_GPa": null, "kinetic_energy_and_motion": "O 90%"}, {"frequency_cm-1": 295, "symmetry": "B2g", "allowed_in": "Raman", "gruneisen_parameter": null, "slope_cm-1_per_GPa": null, "kinetic_energy_and_motion": "O 68%, Ta 23%"}, {"frequency_cm-1": 297, "symmetry": "Au", "allowed_in": "neither Raman nor infrared", "gruneisen_parameter": null, "slope_cm-1_per_GPa": null, "kinetic_energy_and_motion": "O 95%"}, {"frequency_cm-1": 300, "symmetry": "B2u", "allowed_in": "infrared", "gruneisen_parameter": null, "slope_cm-1_per_GPa": null, "kinetic_energy_and_motion": "O 100%"}, {"frequency_cm-1": 304, "symmetry": "B3u", "allowed_in": "infrared", "gruneisen_parameter": null, "slope_cm-1_per_GPa": null, "kinetic_energy_and_motion": "O 97%"}, {"frequency_cm-1": 325, "symmetry": "Ag", "allowed_in": "Raman", "gruneisen_parameter": null, "slope_cm-1_per_GPa": null, "kinetic_energy_and_motion": "O 70%, Ta 18%; shifts PO₄ groups"}, {"frequency_cm-1": 345, "symmetry": "B1u", "allowed_in": "infrared", "gruneisen_parameter": null, "slope_cm-1_per_GPa": null, "kinetic_energy_and_motion": "O 94%"}, {"frequency_cm-1": 356, "symmetry": "B1u", "allowed_in": "infrared", "gruneisen_parameter": null, "slope_cm-1_per_GPa": null, "kinetic_energy_and_motion": "O 82%"}, {"frequency_cm-1": 361, "symmetry": "B2g", "allowed_in": "Raman", "gruneisen_parameter": null, "slope_cm-1_per_GPa": null, "kinetic_energy_and_motion": "O 66%, P 20%; shifts PO₄ groups"}, {"frequency_cm-1": 362, "symmetry": "B3u", "allowed_in": "infrared", "gruneisen_parameter": null, "slope_cm-1_per_GPa": null, "kinetic_energy_and_motion": "O 89%"}, {"frequency_cm-1": 365, "symmetry": "B2u", "allowed_in": "infrared", "gruneisen_parameter": null, "slope_cm-1_per_GPa": null, "kinetic_energy_and_motion": "O 100%; bends PO₄ groups"}, {"frequency_cm-1": 382, "symmetry": "Au", "allowed_in": "neither Raman nor infrared", "gruneisen_parameter": null, "slope_cm-1_per_GPa": null, "kinetic_energy_and_motion": "O 97%; bends PO₄ groups"}, {"frequency_cm-1": 409, "symmetry": "B3g", "allowed_in": "Raman", "gruneisen_parameter": null, "slope_cm-1_per_GPa": null, "kinetic_energy_and_motion": "O 99%; bends PO₄ groups"}, {"frequency_cm-1": 418, "symmetry": "Ag", "allowed_in": "Raman", "gruneisen_parameter": null, "slope_cm-1_per_GPa": null, "kinetic_energy_and_motion": "O 97%; bends PO₄ groups"}, {"frequency_cm-1": 423, "symmetry": "B1g", "allowed_in": "Raman", "gruneisen_parameter": null, "slope_cm-1_per_GPa": null, "kinetic_energy_and_motion": "O 100%; bends PO₄ groups"}, {"frequency_cm-1": 424, "symmetry": "B2g", "allowed_in": "Raman", "gruneisen_parameter": null, "slope_cm-1_per_GPa": null, "kinetic_energy_and_motion": "O 96%; bends PO₄ groups"}, {"frequency_cm-1": 427, "symmetry": "B3u", "allowed_in": "infrared", "gruneisen_parameter": null, "slope_cm-1_per_GPa": null, "kinetic_energy_and_motion": "O 98%"}, {"frequency_cm-1": 430, "symmetry": "B1u", "allowed_in": "infrared", "gruneisen_parameter": null, "slope_cm-1_per_GPa": null, "kinetic_energy_and_motion": "O 98%"}, {"frequency_cm-1": 580, "symmetry": "Ag", "allowed_in": "Raman", "gruneisen_parameter": null, "slope_cm-1_per_GPa": null, "kinetic_energy_and_motion": "O 55%, P 44%; bends PO₄ groups"}, {"frequency_cm-1": 580, "symmetry": "B3u", "allowed_in": "infrared", "gruneisen_parameter": null, "slope_cm-1_per_GPa": null, "kinetic_energy_and_motion": "O 49%, P 48%; bends PO₄ groups"}, {"frequency_cm-1": 585, "symmetry": "Au", "allowed_in": "neither Raman nor infrared", "gruneisen_parameter": null, "slope_cm-1_per_GPa": null, "kinetic_energy_and_motion": "O 66%, P 32%; bends PO₄ groups"}, {"frequency_cm-1": 585, "symmetry": "B2u", "allowed_in": "infrared", "gruneisen_parameter": null, "slope_cm-1_per_GPa": null, "kinetic_energy_and_motion": "O 59%, P 40%; bends PO₄ groups"}, {"frequency_cm-1": 589, "symmetry": "B2g", "allowed_in": "Raman", "gruneisen_parameter": null, "slope_cm-1_per_GPa": null, "kinetic_energy_and_motion": "O 57%, P 40%; bends PO₄ groups"}, {"frequency_cm-1": 590, "symmetry": "B3g", "allowed_in": "Raman", "gruneisen_parameter": null, "slope_cm-1_per_GPa": null, "kinetic_energy_and_motion": "O 59%, P 39%; bends PO₄ groups"}, {"frequency_cm-1": 592, "symmetry": "B1u", "allowed_in": "infrared", "gruneisen_parameter": null, "slope_cm-1_per_GPa": null, "kinetic_energy_and_motion": "O 52%, P 45%; bends PO₄ groups"}, {"frequency_cm-1": 596, "symmetry": "B1g", "allowed_in": "Raman", "gruneisen_parameter": null, "slope_cm-1_per_GPa": null, "kinetic_energy_and_motion": "O 61%, P 36%; bends PO₄ groups"}, {"frequency_cm-1": 598, "symmetry": "B1u", "allowed_in": "infrared", "gruneisen_parameter": null, "slope_cm-1_per_GPa": null, "kinetic_energy_and_motion": "O 54%, P 44%; bends PO₄ groups"}, {"frequency_cm-1": 606, "symmetry": "Ag", "allowed_in": "Raman", "gruneisen_parameter": null, "slope_cm-1_per_GPa": null, "kinetic_energy_and_motion": "O 55%, P 39%; bends PO₄ groups"}, {"frequency_cm-1": 614, "symmetry": "B2g", "allowed_in": "Raman", "gruneisen_parameter": null, "slope_cm-1_per_GPa": null, "kinetic_energy_and_motion": "O 58%, P 41%; bends PO₄ groups"}, {"frequency_cm-1": 616, "symmetry": "B3u", "allowed_in": "infrared", "gruneisen_parameter": null, "slope_cm-1_per_GPa": null, "kinetic_energy_and_motion": "O 60%, P 37%; bends PO₄ groups"}, {"frequency_cm-1": 636, "symmetry": "B2u", "allowed_in": "infrared", "gruneisen_parameter": null, "slope_cm-1_per_GPa": null, "kinetic_energy_and_motion": "O 97%; stretches Ta–O"}, {"frequency_cm-1": 639, "symmetry": "Au", "allowed_in": "neither Raman nor infrared", "gruneisen_parameter": null, "slope_cm-1_per_GPa": null, "kinetic_energy_and_motion": "O 93%; stretches Ta–O"}, {"frequency_cm-1": 821, "symmetry": "B3u", "allowed_in": "infrared", "gruneisen_parameter": null, "slope_cm-1_per_GPa": null, "kinetic_energy_and_motion": "O 87%; stretches Ta–O"}, {"frequency_cm-1": 840, "symmetry": "B1u", "allowed_in": "infrared", "gruneisen_parameter": null, "slope_cm-1_per_GPa": null, "kinetic_energy_and_motion": "O 87%; stretches Ta–O"}, {"frequency_cm-1": 995, "symmetry": "Ag", "allowed_in": "Raman", "gruneisen_parameter": null, "slope_cm-1_per_GPa": null, "kinetic_energy_and_motion": "O 64%, P 36%; stretches P–O antisymmetrically"}, {"frequency_cm-1": 996, "symmetry": "B3u", "allowed_in": "infrared", "gruneisen_parameter": null, "slope_cm-1_per_GPa": null, "kinetic_energy_and_motion": "O 65%, P 35%; stretches P–O antisymmetrically"}, {"frequency_cm-1": 1009, "symmetry": "B1u", "allowed_in": "infrared", "gruneisen_parameter": null, "slope_cm-1_per_GPa": null, "kinetic_energy_and_motion": "O 67%, P 33%; stretches P–O antisymmetrically"}, {"frequency_cm-1": 1021, "symmetry": "B2g", "allowed_in": "Raman", "gruneisen_parameter": null, "slope_cm-1_per_GPa": null, "kinetic_energy_and_motion": "O 65%, P 35%; stretches P–O antisymmetrically"}, {"frequency_cm-1": 1028, "symmetry": "Ag", "allowed_in": "Raman", "gruneisen_parameter": null, "slope_cm-1_per_GPa": null, "kinetic_energy_and_motion": "O 67%, P 33%; stretches P–O antisymmetrically"}, {"frequency_cm-1": 1043, "symmetry": "B2u", "allowed_in": "infrared", "gruneisen_parameter": null, "slope_cm-1_per_GPa": null, "kinetic_energy_and_motion": "O 64%, P 36%; stretches P–O antisymmetrically"}, {"frequency_cm-1": 1046, "symmetry": "Au", "allowed_in": "neither Raman nor infrared", "gruneisen_parameter": null, "slope_cm-1_per_GPa": null, "kinetic_energy_and_motion": "O 63%, P 37%; stretches P–O antisymmetrically"}, {"frequency_cm-1": 1046, "symmetry": "B3g", "allowed_in": "Raman", "gruneisen_parameter": null, "slope_cm-1_per_GPa": null, "kinetic_energy_and_motion": "O 63%, P 37%; stretches P–O antisymmetrically"}, {"frequency_cm-1": 1048, "symmetry": "B1g", "allowed_in": "Raman", "gruneisen_parameter": null, "slope_cm-1_per_GPa": null, "kinetic_energy_and_motion": "O 62%, P 38%; stretches P–O antisymmetrically"}, {"frequency_cm-1": 1104, "symmetry": "B3u", "allowed_in": "infrared", "gruneisen_parameter": null, "slope_cm-1_per_GPa": null, "kinetic_energy_and_motion": "O 100%; stretches P–O symmetrically"}, {"frequency_cm-1": 1108, "symmetry": "B2g", "allowed_in": "Raman", "gruneisen_parameter": null, "slope_cm-1_per_GPa": null, "kinetic_energy_and_motion": "O 98%; stretches P–O symmetrically"}, {"frequency_cm-1": 1112, "symmetry": "B1u", "allowed_in": "infrared", "gruneisen_parameter": null, "slope_cm-1_per_GPa": null, "kinetic_energy_and_motion": "O 96%; stretches P–O symmetrically"}, {"frequency_cm-1": 1138, "symmetry": "Ag", "allowed_in": "Raman", "gruneisen_parameter": null, "slope_cm-1_per_GPa": null, "kinetic_energy_and_motion": "O 100%; stretches P–O symmetrically"}, {"frequency_cm-1": 1186, "symmetry": "B1u", "allowed_in": "infrared", "gruneisen_parameter": null, "slope_cm-1_per_GPa": null, "kinetic_energy_and_motion": "O 80%, P 19%; stretches P–O antisymmetrically"}, {"frequency_cm-1": 1209, "symmetry": "B3u", "allowed_in": "infrared", "gruneisen_parameter": null, "slope_cm-1_per_GPa": null, "kinetic_energy_and_motion": "O 76%, P 23%; stretches P–O antisymmetrically"}, {"frequency_cm-1": 1240, "symmetry": "B2g", "allowed_in": "Raman", "gruneisen_parameter": null, "slope_cm-1_per_GPa": null, "kinetic_energy_and_motion": "O 69%, P 31%; stretches P–O antisymmetrically"}], "bulk_modulus_GPa": 162, "percent_change_of_axes_for_1_percent_of_volume": {"a": 0.27, "b": 0.36, "c": 0.37}}, "ground_state": {"method": "r²SCAN", "program": "dft", "energy_above_hull_meV_per_atom": 0, "magnetic_order": "none"}, "notes_on_the_results": {"notes": ["Those differ slightly, which adds to the error of any difference between the runs, and can by itself fail a check.", "An imaginary frequency means that in r²SCAN the crystal would distort along that vibration. Moving the atoms along the vibration at 47i cm⁻¹ would lower the space group to P2_12_12_1.", "No shift counts as a value, since the structure is unstable as calculated.", "Its harmonic spectrum, by frozen waves, has a mode of 52i cm⁻¹ at q = (1/2, 0, 1/2), so the crystal may distort at 0 K, and all of this is for the undistorted structure.", "The remaining notes are on the crystal's structure and ground state.", "The crystal's relaxation began in space group P2_1/m with 28 atoms in the primitive cell, and ended within 0.03 Å of the higher symmetry of space group Pnma."]}, "run_times": {"this_property": ["r²SCAN relaxation in a fixed cell, 7 runs (28 atoms, 96 k-points): from 14 s (1 step) to 39 s (7 steps) on 16 vCPUs (AMD EPYC), summing to 3.4 min.", "r²SCAN DFPT Γ-point phonons with their ground state, 2 runs (28 atoms, 24 k-points): 50 s each on 16 vCPUs (AMD EPYC).", "r²SCAN DFPT Γ-point phonons with their ground state (28 atoms, 24 k-points): 13 min on 16 vCPUs (AMD EPYC).", "Together these used 4.7 vCPU-hours."]}}